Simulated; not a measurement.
{"formula": "RbRh3S5", "space_group": "C2/m", "property": "spin–orbit splittings at the band edges", "method": {"name": "r²SCAN with spin–orbit coupling", "program": "dft", "known_error": "In our tests on 11 semiconductors with no atom heavier than tellurium, r²SCAN's split-off energies were typically 5% under the measured ones (in Carrier and Wei, arXiv:cond-mat/0403409), while its gaps are usually too narrow, and its spin splittings have had only one test against measurement (Sakano et al., arXiv:1205.3005)."}, "notes": ["The bands, and so the gap, were made self-consistent with spin–orbit coupling, with no atom moved.", "The crystal has an inversion, which with time reversal keeps every level twofold, so no band's spins are split.", "Coordinates of k are in the reciprocal axes of the conventional cell."], "caution": "The crystal's structure or ground state is in some doubt; see the notes after the results.", "values": {"r²SCAN_gap_without_the_coupling_eV": 0.36, "r²SCAN_gap_with_the_coupling_eV": 0.36, "valence_top_at": "near k = (0.25, 0.12, 0.4)", "conduction_bottom_at": "near k = (0, 0.39, 0.5)", "valence_spin_splitting_meV": 0, "valence_spin_splitting_coefficient_α_eV_Å": 0, "conduction_spin_splitting_meV": 0, "conduction_spin_splitting_coefficient_α_eV_Å": 0}, "structure": {"cell": {"a": 19.154, "b": 3.554, "c": 12.262, "beta": 123.3}, "sites": [["Rb", "4i", 0.2471, 0, 0.3301], ["Rh", "2a", 0, 0, 0], ["Rh", "2c", 0, 0, 0.5], ["Rh", "4i", 0.3383, 0, 0.1141], ["Rh", "4i", 0.4812, 0, 0.7286], ["S", "4i", 0.0701, 0, 0.8888], ["S", "4i", 0.0898, 0, 0.4156], ["S", "4i", 0.2424, 0, 0.8893], ["S", "4i", 0.4198, 0, 0.8524], ["S", "4i", 0.4314, 0, 0.3517]], "relaxed_in": "r²SCAN", "starting_structure": "a guess, made by putting other elements into another crystal's structure, and relaxing or resizing it with learned potentials"}, "ground_state": {"method": "r²SCAN", "program": "dft", "energy_above_hull_meV_per_atom": 0, "magnetic_order": "none"}, "notes_on_the_results": {"notes": ["Without the coupling, neither edge is a threefold level that lies clear of the other bands, so no split-off energy is given.", "The remaining notes are on the crystal's structure and ground state.", "In r²SCAN, a gap as narrow as this crystal's is often half the real one, or less."]}, "run_times": {"this_property": ["r²SCAN+SOC single point with band energies (18 atoms, 48 k-points, with a search for the band edges over many further k-points): 57 s on 16 vCPUs (Intel Xeon)."]}}